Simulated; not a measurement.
{"formula": "Y5Rh2Ag", "space_group": "I4/mcm", "property": "optical response and colour of a metal", "method": {"name": "r²SCAN", "program": "dft", "known_error": "In our tests on 21 metals, its reflectance near 633 nm missed the measured one by 4 percentage points in the median, but by 19 to 28 in copper, TiN and AuAl₂, and in an earlier test by 38 in VN."}, "notes": ["The spectrum is that of independent particles, without local fields or spin–orbit coupling. The free electrons' damping isn't calculated, but taken as 0.1 eV. The transitions between bands are smeared by 0.1 eV, and their lifetimes, which would smooth peaks and dips, are left out.", "A reflectance is a flat surface's at normal incidence, and the colour is that of its mirror reflection in daylight. They and ε are means over polarisations. The film is free-standing and has that mean ε, and the sunlight is AM1.5G. The sphere is far smaller than the wavelength, and a value for a range is a mean over photon energy.", "The lowest plasmon is taken as the first energy at which ε₁ rises through zero with an ε₂ under 2, or under 5 if that zero is sharp. The strongest peak of energy loss can lie far higher. Over 8 eV ε₁ often grazes zero, so the plasmon can be many eV wide, and another zero could have counted. Its energy hasn't been tested against measurement."], "values": {"unscreened_plasma_energy_of_free_electrons_eV": 2.18, "least_unscreened_plasma_energy_over_polarisations_eV": 2.07, "polarisation_of_plasmon_and_onset": "none, as they are those of the mean ε", "lowest_plasmon_eV": 11.24, "interband_onset_eV": null, "reflectance_percent": {"450 nm": 49, "550 nm": 53, "633 nm": 56, "650 nm": 56}, "permittivity_at_633_nm": {"ε1": -3.9, "ε2": 16}, "interband_ε2": {"0.5 eV": 65, "0.75 eV": 51, "1 eV": 45, "1.25 eV": 33, "1.5 eV": 23, "2 eV": 16, "3 eV": 12, "5 eV": 4.7}, "plasmonic_quality_−ε1/ε2_at_633_nm": 0.24, "colour_CIELAB": {"L*": 78, "a*": 1, "b*": 4, "C*": 4}, "sunlight_absorbed_by_an_opaque_piece_percent": 41, "daylight_through_a_10_nm_film_percent": 30, "width_of_hyperbolic_range_eV": 0.0, "absorption_of_a_small_sphere_in_water_um2_per_um3": {"400 to 700 nm": 20, "700 to 1350 nm": 5.4}, "mean_interband_ε2_from_800_to_2500_nm": 42}, "structure": {"cell": {"a": 7.666, "c": 13.531}, "sites": [["Y", "4c", 0, 0, 0], ["Y", "16l", 0.161, 0.661, 0.137], ["Rh", "8h", 0.3611, 0.8611, 0], ["Ag", "4a", 0, 0, 0.25]], "relaxed_in": "r²SCAN", "starting_structure": "a calculated one from the Alexandria database"}, "ground_state": {"method": "r²SCAN", "program": "dft", "energy_above_hull_meV_per_atom": 5, "magnetic_order": "none"}, "notes_on_the_results": {"notes": ["The free electrons' plasma energy is 2.18 eV (2.2 across c and 2.1 along c). The mean ε₁ first rises through zero at 0.72 eV, but with an ε₂ of 53 that is too damped to count as a plasmon. The lowest zero that is sharp, or has little loss, is the plasmon at 11.24 eV.", "The mean ε₂ of the transitions between bands is already over 1 at 0.3 eV, the lowest energy that is looked at, so no onset is given. A clear window, in which it stays under 1 just above the plasmon, is looked for only where the plasmon lies under 5 eV.", "At 633 nm, depending on the polarisation, it reflects 54% across c and 60% along c, a contrast of 6 points.", "The absorption of a small sphere of it in water has no strong, clear peak between 0.5 and 5 eV, but rises to 88 μm² per μm³ by 5 eV. The sphere's plasmon needs ε₁ near −3.5 and a small ε₂.", "From 0.52 eV to 0.98 eV, ε₁ is negative for one polarisation and positive for another, and that is the widest of several such stretches. But to count as hyperbolic it has to be larger in size than ε₂ in both, and no such range is 0.05 eV wide. Within that stretch it comes nearest at 0.89 eV, where ε is −4.8 + 47i across c and 5.6 + 56i along c."]}, "run_times": {"this_property": ["r²SCAN single point with independent-particle optics (16 atoms, 144 k-points, 36-point k-mesh for the optics, 290 bands, k·p interpolation between the k-points): 2.1 min on 4 vCPUs (AMD EPYC)."]}}